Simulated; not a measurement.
{"formula": "Ni5Pt7", "space_group": "C2/m", "property": "orbital make-up of the electronic states", "method": {"name": "r²SCAN, with Löwdin's projections of the states", "program": "our DFT code", "known_error": "In our tests on 61 crystals, our DFT code and VASP agreed within 0.05 eV on a centre and 1 point on a share nine times in ten, but another choice of orbitals often changes a share by 10 to 60% of itself, and typically moves a centre by 0.1 eV, or by 0.3 for an early metal's d and 0.7 for a metal's p."}, "notes": ["Our DFT code projects the states on free atoms' orbitals, made orthogonal by Löwdin's method, and our own script averages over energy, so counts and shares are approximate.", "A shell's centre is the mean energy of the middle 80% of its filled states, over all its element's atoms, and its marks are the means around their 10% and 90% points. Its count includes its share of the bonds, so a formally empty shell has one too.", "Energies are from the Fermi level, and states are counted down to −12 eV. A shell may have gaps between its marks, so its centre is a mean and needn't be a level. Weight in a distant band can pull a mark far out, and the centre too.", "Densities of states are of both spins, and are converged to about 5%, except beside narrow peaks and in dips. Those at the Fermi level are averaged over about 0.1 eV, so beside a steep edge they take in its tail.", "The rest of the states lies in shells that aren't named, such as most elements' outer s, or in no orbital, as between the atoms. Most metals' empty p shells aren't projected on, so their neighbours' counts and shares take in part of that weight.", "These states are calculated without spin–orbit coupling, which would split Pt 5d.", "The remaining notes are on the crystal's structure and ground state.", "r²SCAN can give a metal moments that are too large, or that the real one lacks, and can choose the wrong order."], "values": {"filled_shells": {"Ni 3d": {"electrons_per_atom": 8.7, "centre_eV": -2.15, "lower_mark_eV": -4.3, "upper_mark_eV": -0.6}, "Pt 5d": {"electrons_per_atom": 9.0, "centre_eV": -3.61, "lower_mark_eV": -6.1, "upper_mark_eV": -0.9}}, "states_at_the_fermi_level_per_eV_per_atom": 0.92, "mean_states_per_eV_per_atom_in_ranges_from_the_fermi_level": {"−1.5 to 0 eV": 1.54, "−0.3 to 0 eV": 1.1, "0 to 0.3 eV": 0.93, "0 to 1.5 eV": 0.62}, "shares_at_the_fermi_level_percent": {"Ni 3d": 50, "Pt 5d": 41, "the rest": 9}, "states_at_the_fermi_level_per_eV_per_atom_of_its_element": {"Ni 3d": 1.11, "Pt 5d": 0.65}}, "structure": {"cell": {"a": 11.318, "b": 3.772, "c": 8.574, "beta": 116.67}, "sites": [["Ni", "2a", 0, 0, 0], ["Ni", "4i", 0.1655, 0, 0.4959], ["Ni", "4i", 0.2501, 0, 0.2528], ["Pt", "2d", 0, 0.5, 0.5], ["Pt", "4i", 0.0849, 0, 0.7471], ["Pt", "4i", 0.3385, 0, 0.999], ["Pt", "4i", 0.4025, 0, 0.7374]], "relaxed_in": "r²SCAN", "starting_structure": "a calculated one from the Alexandria database"}, "ground_state": {"method": "r²SCAN", "program": "our DFT code", "energy_above_hull_meV_per_atom": 45, "magnetic_order": "ferromagnetic"}, "notes_on_the_results": {"notes": ["Within 1.5 eV of the Fermi level the density of states, per eV and atom and averaged over about 0.1 eV, is highest (1.93) at −1.05 eV. Within 1.5 eV of the Fermi level it is lowest (0.27) at +1.30 eV."]}, "run_times": {"this_property": ["Our DFT code, r²SCAN single point with density of states (12 atoms, 10×10×10 k-mesh, 19×19×19 k-mesh for the density of states, spin-polarised): 12 min on 16 vCPUs (Intel Xeon)."]}}